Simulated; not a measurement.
{"series": "A free film of Hf0.5Zr0.5O2 with faces that come from the fluorite cube's {100}, 6 layers of cations thick, at its crystal's own lattice, with 1 × (O added as a peroxide) on each face of the cell", "what_changes": "the phase and its face", "about": "These values are gathered from the members' own records, and the series may have further members that aren't given here. A pair of members is compared in the methods that have both. The methods disagree on it if two put it in opposite orders, each by more than any stated margin, and it's otherwise too close to tell if one is within that margin. Signs are counted likewise. A percentage is null where the mean size is within the margin. Agreement between methods doesn't show that they're right.", "quantities": [{"quantity": "the mean surface energy of its two faces, against free O2 at 0 K, in J/m²", "methods_and_checks": ["Single points, in VASP unless another code is named, on r²SCAN+rVV10 structures that the learned potential PET-MAD searched, at 0 K with static nuclei. One-shot HSE06 is HSE06's energy and levels on r²SCAN+rVV10's orbitals, without self-consistency. It hasn't been checked against measurements. A search with twice the effort, from another seed, found a lower form, by over 0.02 J/m², in 3 of 34 films with an ending or moved ions that keep their phase. The largest gain was 0.09 J/m², or 8% of their mean surface energy. The records give the forms so found, but a film with no such start may have missed as much."], "members": [{"member": "antipolar orthorhombic (Pbca), (100)", "note": "The bare film that its change counts from is only metastable, 0.36 J/m² over one that has left the phase, in r²SCAN+rVV10.", "r²SCAN+rVV10": 2.252, "r²SCAN": 2.037, "PBEsol": 1.889, "LDA": 2.036, "one-shot HSE06": 2.005, "HSE06": 2.0}, {"member": "monoclinic (P2₁/c), (001)", "r²SCAN+rVV10": 1.912, "r²SCAN": 1.728, "PBEsol": 1.586, "LDA": 1.674, "one-shot HSE06": 1.696, "HSE06": 1.688}, {"member": "monoclinic (P2₁/c), (010)", "r²SCAN+rVV10": 1.584, "r²SCAN": 1.433, "PBEsol": 1.27, "LDA": 1.339, "one-shot HSE06": 1.424, "HSE06": 1.419}, {"member": "monoclinic (P2₁/c), (100)", "r²SCAN+rVV10": 2.276, "r²SCAN": 2.106, "PBEsol": 1.874, "LDA": 1.934, "one-shot HSE06": 2.067, "HSE06": 2.057}, {"member": "polar orthorhombic (Pca2₁), (001)", "note": "It has left its phase, as it was cut, and its middle fits the monoclinic (P2₁/c) crystal."}, {"member": "polar orthorhombic (Pca2₁), (010)", "note": "The bare film that its change counts from is only metastable, 0.40 J/m² over one that has left the phase, in r²SCAN+rVV10.", "r²SCAN+rVV10": 2.218, "r²SCAN": 2.012, "PBEsol": 1.861, "LDA": 1.997, "one-shot HSE06": 1.981, "HSE06": 1.973}, {"member": "polar orthorhombic (Pca2₁), (100)", "note": "The bare film that its change counts from is only metastable, 0.04 J/m² over one that has left the phase, in r²SCAN+rVV10.", "r²SCAN+rVV10": 1.84, "r²SCAN": 1.648, "PBEsol": 1.493, "LDA": 1.573, "one-shot HSE06": 1.611, "HSE06": 1.603}, {"member": "tetragonal (P4₂/nmc), (001)", "note": "A film that we count as having left this phase is 0.05 J/m² lower in r²SCAN+rVV10. The bare film that its change counts from is only metastable, 0.13 J/m² over one that has left the phase, in r²SCAN+rVV10.", "r²SCAN+rVV10": 1.658, "r²SCAN": 1.465, "PBEsol": 1.334, "LDA": 1.439, "one-shot HSE06": 1.451, "HSE06": 1.447}, {"member": "tetragonal (P4₂/nmc), (110)", "note": "A film that we count as having left this phase is 0.49 J/m² lower in r²SCAN+rVV10. Any faces with which it leaves its phase are passed over, so its faces needn't be those that it has at other thicknesses. The bare film that its change counts from is only metastable, 0.64 J/m² over one that has left the phase, in r²SCAN+rVV10.", "r²SCAN+rVV10": 2.038, "r²SCAN": 1.839, "PBEsol": 1.698, "LDA": 1.833, "one-shot HSE06": 1.829, "HSE06": 1.823}], "agreement": {"margin": 0.02, "all methods": {"on_each_member's_sign": {"agree": 8, "disagree": 0}, "on_each_pair's_order": {"agree": 26, "disagree": 2}}, "r²SCAN against r²SCAN+rVV10": {"on_each_member's_sign": {"agree": 8, "disagree": 0}, "on_each_pair's_order": {"agree": 28, "disagree": 0}, "mean_difference": -0.189, "mean_absolute_difference_as_percent_of_the_mean_size": 9.6, "mean_absolute_difference_in_changes_between_members_as_percent_of_their_mean_size": 7.4}, "PBEsol against r²SCAN+rVV10": {"on_each_member's_sign": {"agree": 8, "disagree": 0}, "on_each_pair's_order": {"agree": 26, "disagree": 0, "too_close_to_tell": 2}, "mean_difference": -0.347, "mean_absolute_difference_as_percent_of_the_mean_size": 17.6, "mean_absolute_difference_in_changes_between_members_as_percent_of_their_mean_size": 10.0}, "LDA against r²SCAN+rVV10": {"on_each_member's_sign": {"agree": 8, "disagree": 0}, "on_each_pair's_order": {"agree": 26, "disagree": 2}, "mean_difference": -0.244, "mean_absolute_difference_as_percent_of_the_mean_size": 12.4, "mean_absolute_difference_in_changes_between_members_as_percent_of_their_mean_size": 14.4}, "one-shot HSE06 against r²SCAN+rVV10": {"on_each_member's_sign": {"agree": 8, "disagree": 0}, "on_each_pair's_order": {"agree": 28, "disagree": 0}, "mean_difference": -0.214, "mean_absolute_difference_as_percent_of_the_mean_size": 10.9, "mean_absolute_difference_in_changes_between_members_as_percent_of_their_mean_size": 9.1}, "HSE06 against r²SCAN+rVV10": {"on_each_member's_sign": {"agree": 8, "disagree": 0}, "on_each_pair's_order": {"agree": 28, "disagree": 0}, "mean_difference": -0.221, "mean_absolute_difference_as_percent_of_the_mean_size": 11.2, "mean_absolute_difference_in_changes_between_members_as_percent_of_their_mean_size": 9.4}}}, {"quantity": "the film's energy over the compound's usual crystal, against free O2 at 0 K, in meV per cation", "methods_and_checks": ["Single points, in VASP unless another code is named, on r²SCAN+rVV10 structures that the learned potential PET-MAD searched, at 0 K with static nuclei. One-shot HSE06 is HSE06's energy and levels on r²SCAN+rVV10's orbitals, without self-consistency. It hasn't been checked against measurements. A search with twice the effort, from another seed, found a lower form, by over 0.02 J/m², in 3 of 34 films with an ending or moved ions that keep their phase. The largest gain was 0.09 J/m², or 8% of their mean surface energy. The records give the forms so found, but a film with no such start may have missed as much."], "members": [{"member": "antipolar orthorhombic (Pbca), (100)", "note": "The bare film that its change counts from is only metastable, 0.36 J/m² over one that has left the phase, in r²SCAN+rVV10.", "r²SCAN+rVV10": 642.9, "r²SCAN": 602.9, "PBEsol": 562.2, "LDA": 588.7, "one-shot HSE06": 608.1, "HSE06": 607.2}, {"member": "monoclinic (P2₁/c), (001)", "r²SCAN+rVV10": 529.5, "r²SCAN": 478.7, "PBEsol": 438.9, "LDA": 463.6, "one-shot HSE06": 469.4, "HSE06": 467.3}, {"member": "monoclinic (P2₁/c), (010)", "r²SCAN+rVV10": 437.6, "r²SCAN": 396.0, "PBEsol": 350.8, "LDA": 369.9, "one-shot HSE06": 393.4, "HSE06": 392.0}, {"member": "monoclinic (P2₁/c), (100)", "r²SCAN+rVV10": 649.7, "r²SCAN": 601.3, "PBEsol": 534.9, "LDA": 552.2, "one-shot HSE06": 590.1, "HSE06": 587.3}, {"member": "polar orthorhombic (Pca2₁), (001)", "note": "It has left its phase, as it was cut, and its middle fits the monoclinic (P2₁/c) crystal.", "r²SCAN+rVV10": 533.0, "r²SCAN": 484.1, "PBEsol": 443.9, "LDA": 469.4, "one-shot HSE06": 479.4, "HSE06": 477.6}, {"member": "polar orthorhombic (Pca2₁), (010)", "note": "The bare film that its change counts from is only metastable, 0.40 J/m² over one that has left the phase, in r²SCAN+rVV10.", "r²SCAN+rVV10": 651.6, "r²SCAN": 610.6, "PBEsol": 569.6, "LDA": 595.1, "one-shot HSE06": 613.5, "HSE06": 611.8}, {"member": "polar orthorhombic (Pca2₁), (100)", "note": "The bare film that its change counts from is only metastable, 0.04 J/m² over one that has left the phase, in r²SCAN+rVV10.", "r²SCAN+rVV10": 526.8, "r²SCAN": 491.8, "PBEsol": 451.3, "LDA": 460.6, "one-shot HSE06": 493.6, "HSE06": 491.8}, {"member": "tetragonal (P4₂/nmc), (001)", "note": "A film that we count as having left this phase is 0.05 J/m² lower in r²SCAN+rVV10. The bare film that its change counts from is only metastable, 0.13 J/m² over one that has left the phase, in r²SCAN+rVV10.", "r²SCAN+rVV10": 536.6, "r²SCAN": 504.4, "PBEsol": 462.4, "LDA": 468.3, "one-shot HSE06": 512.5, "HSE06": 510.2}, {"member": "tetragonal (P4₂/nmc), (110)", "note": "A film that we count as having left this phase is 0.49 J/m² lower in r²SCAN+rVV10. Any faces with which it leaves its phase are passed over, so its faces needn't be those that it has at other thicknesses. The bare film that its change counts from is only metastable, 0.64 J/m² over one that has left the phase, in r²SCAN+rVV10.", "r²SCAN+rVV10": 650.9, "r²SCAN": 615.8, "PBEsol": 569.9, "LDA": 584.6, "one-shot HSE06": 624.8, "HSE06": 622.2}], "agreement": {"margin": 3.0, "all methods": {"on_each_member's_sign": {"agree": 9, "disagree": 0}, "on_each_pair's_order": {"agree": 28, "disagree": 4, "too_close_to_tell": 4}}, "r²SCAN against r²SCAN+rVV10": {"on_each_member's_sign": {"agree": 9, "disagree": 0}, "on_each_pair's_order": {"agree": 30, "disagree": 1, "too_close_to_tell": 5}, "mean_difference": -41.4, "mean_absolute_difference_as_percent_of_the_mean_size": 7.2, "mean_absolute_difference_in_changes_between_members_as_percent_of_their_mean_size": 9.1}, "PBEsol against r²SCAN+rVV10": {"on_each_member's_sign": {"agree": 9, "disagree": 0}, "on_each_pair's_order": {"agree": 30, "disagree": 2, "too_close_to_tell": 4}, "mean_difference": -86.1, "mean_absolute_difference_as_percent_of_the_mean_size": 15.0, "mean_absolute_difference_in_changes_between_members_as_percent_of_their_mean_size": 14.6}, "LDA against r²SCAN+rVV10": {"on_each_member's_sign": {"agree": 9, "disagree": 0}, "on_each_pair's_order": {"agree": 29, "disagree": 2, "too_close_to_tell": 5}, "mean_difference": -67.4, "mean_absolute_difference_as_percent_of_the_mean_size": 11.8, "mean_absolute_difference_in_changes_between_members_as_percent_of_their_mean_size": 13.8}, "one-shot HSE06 against r²SCAN+rVV10": {"on_each_member's_sign": {"agree": 9, "disagree": 0}, "on_each_pair's_order": {"agree": 30, "disagree": 2, "too_close_to_tell": 4}, "mean_difference": -41.5, "mean_absolute_difference_as_percent_of_the_mean_size": 7.2, "mean_absolute_difference_in_changes_between_members_as_percent_of_their_mean_size": 18.7}, "HSE06 against r²SCAN+rVV10": {"on_each_member's_sign": {"agree": 9, "disagree": 0}, "on_each_pair's_order": {"agree": 30, "disagree": 2, "too_close_to_tell": 4}, "mean_difference": -43.5, "mean_absolute_difference_as_percent_of_the_mean_size": 7.6, "mean_absolute_difference_in_changes_between_members_as_percent_of_their_mean_size": 18.7}}}, {"quantity": "the film's gap, in eV", "methods_and_checks": ["Single points, in VASP unless another code is named, on r²SCAN+rVV10 structures that the learned potential PET-MAD searched, at 0 K with static nuclei. One-shot HSE06 is HSE06's energy and levels on r²SCAN+rVV10's orbitals, without self-consistency. The crystals' ionisation energies in HSE06, one-shot or self-consistent, against 9 from photoemission on oxides and GaN: 7% off on average (our mark is 10%), and 3 are too large in size; the changes between them are 71% off (mark 50%), and 24 of 27 go the right way. This missed our marks. A search with twice the effort, from another seed, found a lower form, by over 0.02 J/m², in 3 of 34 films with an ending or moved ions that keep their phase. The largest gain was 0.09 J/m², or 8% of their mean surface energy. The records give the forms so found, but a film with no such start may have missed as much. One-shot gaps are wider than self-consistent ones by 10% in TiO2, 32% in CeO2, and within 5% of them in our other compounds that had both."], "members": [{"member": "antipolar orthorhombic (Pbca), (100)", "note": "The bare film that its change counts from is only metastable, 0.36 J/m² over one that has left the phase, in r²SCAN+rVV10.", "r²SCAN+rVV10": 4.05, "one-shot HSE06": 5.44, "HSE06": 5.33}, {"member": "monoclinic (P2₁/c), (001)", "r²SCAN+rVV10": 3.61, "one-shot HSE06": 5.07, "HSE06": 4.96}, {"member": "monoclinic (P2₁/c), (010)", "r²SCAN+rVV10": 3.95, "one-shot HSE06": 5.32, "HSE06": 5.21}, {"member": "monoclinic (P2₁/c), (100)", "r²SCAN+rVV10": 3.12, "one-shot HSE06": 4.44, "HSE06": 4.28}, {"member": "polar orthorhombic (Pca2₁), (001)", "note": "It has left its phase, as it was cut, and its middle fits the monoclinic (P2₁/c) crystal.", "r²SCAN+rVV10": 3.88, "one-shot HSE06": 5.24, "HSE06": 5.13}, {"member": "polar orthorhombic (Pca2₁), (010)", "note": "The bare film that its change counts from is only metastable, 0.40 J/m² over one that has left the phase, in r²SCAN+rVV10.", "r²SCAN+rVV10": 4.01, "one-shot HSE06": 5.39, "HSE06": 5.28}, {"member": "polar orthorhombic (Pca2₁), (100)", "note": "The bare film that its change counts from is only metastable, 0.04 J/m² over one that has left the phase, in r²SCAN+rVV10.", "r²SCAN+rVV10": 3.99, "one-shot HSE06": 5.37, "HSE06": 5.26}, {"member": "tetragonal (P4₂/nmc), (001)", "note": "A film that we count as having left this phase is 0.05 J/m² lower in r²SCAN+rVV10. The bare film that its change counts from is only metastable, 0.13 J/m² over one that has left the phase, in r²SCAN+rVV10.", "r²SCAN+rVV10": 4.05, "one-shot HSE06": 5.47, "HSE06": 5.34}, {"member": "tetragonal (P4₂/nmc), (110)", "note": "A film that we count as having left this phase is 0.49 J/m² lower in r²SCAN+rVV10. Any faces with which it leaves its phase are passed over, so its faces needn't be those that it has at other thicknesses. The bare film that its change counts from is only metastable, 0.64 J/m² over one that has left the phase, in r²SCAN+rVV10.", "r²SCAN+rVV10": 3.94, "one-shot HSE06": 5.35, "HSE06": 5.21}], "agreement": {"margin": 0.05, "all methods": {"on_each_member's_sign": {"agree": 9, "disagree": 0}, "on_each_pair's_order": {"agree": 28, "disagree": 0, "too_close_to_tell": 8}}, "one-shot HSE06 against r²SCAN+rVV10": {"on_each_member's_sign": {"agree": 9, "disagree": 0}, "on_each_pair's_order": {"agree": 28, "disagree": 0, "too_close_to_tell": 8}, "mean_difference": 1.39, "mean_absolute_difference_as_percent_of_the_mean_size": 36.1, "mean_absolute_difference_in_changes_between_members_as_percent_of_their_mean_size": 15.5}, "HSE06 against r²SCAN+rVV10": {"on_each_member's_sign": {"agree": 9, "disagree": 0}, "on_each_pair's_order": {"agree": 29, "disagree": 0, "too_close_to_tell": 7}, "mean_difference": 1.27, "mean_absolute_difference_as_percent_of_the_mean_size": 32.9, "mean_absolute_difference_in_changes_between_members_as_percent_of_their_mean_size": 17.2}}}, {"quantity": "the crystal's ionisation energy through the film's faces, as their mean, in eV", "methods_and_checks": ["Single points, in VASP unless another code is named, on r²SCAN+rVV10 structures that the learned potential PET-MAD searched, at 0 K with static nuclei. One-shot HSE06 is HSE06's energy and levels on r²SCAN+rVV10's orbitals, without self-consistency. The crystals' ionisation energies in HSE06, one-shot or self-consistent, against 9 from photoemission on oxides and GaN: 7% off on average (our mark is 10%), and 3 are too large in size; the changes between them are 71% off (mark 50%), and 24 of 27 go the right way. This missed our marks. A search with twice the effort, from another seed, found a lower form, by over 0.02 J/m², in 3 of 34 films with an ending or moved ions that keep their phase. The largest gain was 0.09 J/m², or 8% of their mean surface energy. The records give the forms so found, but a film with no such start may have missed as much. One-shot gaps are wider than self-consistent ones by 10% in TiO2, 32% in CeO2, and within 5% of them in our other compounds that had both."], "members": [{"member": "antipolar orthorhombic (Pbca), (100)", "note": "The bare film that its change counts from is only metastable, 0.36 J/m² over one that has left the phase, in r²SCAN+rVV10.", "r²SCAN+rVV10": 7.83, "one-shot HSE06": 8.59, "HSE06": 8.6}, {"member": "monoclinic (P2₁/c), (001)", "r²SCAN+rVV10": 7.71, "one-shot HSE06": 8.44, "HSE06": 8.44}, {"member": "monoclinic (P2₁/c), (010)", "r²SCAN+rVV10": 8.12, "one-shot HSE06": 8.85, "HSE06": 8.89}, {"member": "monoclinic (P2₁/c), (100)", "r²SCAN+rVV10": 8.41, "one-shot HSE06": 9.15, "HSE06": 9.2}, {"member": "polar orthorhombic (Pca2₁), (001)", "note": "It has left its phase, as it was cut, and its middle fits the monoclinic (P2₁/c) crystal."}, {"member": "polar orthorhombic (Pca2₁), (010)", "note": "The bare film that its change counts from is only metastable, 0.40 J/m² over one that has left the phase, in r²SCAN+rVV10.", "r²SCAN+rVV10": 7.72, "one-shot HSE06": 8.47, "HSE06": 8.48}, {"member": "polar orthorhombic (Pca2₁), (100)", "note": "The bare film that its change counts from is only metastable, 0.04 J/m² over one that has left the phase, in r²SCAN+rVV10.", "r²SCAN+rVV10": 7.74, "one-shot HSE06": 8.49, "HSE06": 8.5}, {"member": "tetragonal (P4₂/nmc), (001)", "note": "A film that we count as having left this phase is 0.05 J/m² lower in r²SCAN+rVV10. The bare film that its change counts from is only metastable, 0.13 J/m² over one that has left the phase, in r²SCAN+rVV10.", "r²SCAN+rVV10": 8.2, "one-shot HSE06": 8.92, "HSE06": 8.95}, {"member": "tetragonal (P4₂/nmc), (110)", "note": "A film that we count as having left this phase is 0.49 J/m² lower in r²SCAN+rVV10. Any faces with which it leaves its phase are passed over, so its faces needn't be those that it has at other thicknesses. The bare film that its change counts from is only metastable, 0.64 J/m² over one that has left the phase, in r²SCAN+rVV10.", "r²SCAN+rVV10": 7.96, "one-shot HSE06": 8.67, "HSE06": 8.69}], "agreement": {"margin": 0.05, "all methods": {"on_each_member's_sign": {"agree": 8, "disagree": 0}, "on_each_pair's_order": {"agree": 25, "disagree": 0, "too_close_to_tell": 3}}, "one-shot HSE06 against r²SCAN+rVV10": {"on_each_member's_sign": {"agree": 8, "disagree": 0}, "on_each_pair's_order": {"agree": 25, "disagree": 0, "too_close_to_tell": 3}, "mean_difference": 0.736, "mean_absolute_difference_as_percent_of_the_mean_size": 9.2, "mean_absolute_difference_in_changes_between_members_as_percent_of_their_mean_size": 6.7}, "HSE06 against r²SCAN+rVV10": {"on_each_member's_sign": {"agree": 8, "disagree": 0}, "on_each_pair's_order": {"agree": 25, "disagree": 0, "too_close_to_tell": 3}, "mean_difference": 0.757, "mean_absolute_difference_as_percent_of_the_mean_size": 9.5, "mean_absolute_difference_in_changes_between_members_as_percent_of_their_mean_size": 7.9}}}, {"quantity": "the energy of the change from the bare film, against free O2 at 0 K, in eV for each (O added as a peroxide)", "methods_and_checks": ["Single points, in VASP unless another code is named, on r²SCAN+rVV10 structures that the learned potential PET-MAD searched, at 0 K with static nuclei. One-shot HSE06 is HSE06's energy and levels on r²SCAN+rVV10's orbitals, without self-consistency. It hasn't been checked against measurements. A search with twice the effort, from another seed, found a lower form, by over 0.02 J/m², in 3 of 34 films with an ending or moved ions that keep their phase. The largest gain was 0.09 J/m², or 8% of their mean surface energy. The records give the forms so found, but a film with no such start may have missed as much."], "members": [{"member": "antipolar orthorhombic (Pbca), (100)", "note": "The bare film that its change counts from is only metastable, 0.36 J/m² over one that has left the phase, in r²SCAN+rVV10.", "r²SCAN+rVV10": 0.029, "r²SCAN": 0.086, "PBEsol": 0.099, "LDA": -0.025, "one-shot HSE06": 0.26, "HSE06": 0.259}, {"member": "monoclinic (P2₁/c), (001)", "r²SCAN+rVV10": -0.021, "r²SCAN": 0.098, "PBEsol": -0.056, "LDA": -0.385, "one-shot HSE06": 0.253, "HSE06": 0.245}, {"member": "monoclinic (P2₁/c), (010)", "r²SCAN+rVV10": -0.173, "r²SCAN": -0.052, "PBEsol": -0.209, "LDA": -0.512, "one-shot HSE06": 0.113, "HSE06": 0.106}, {"member": "monoclinic (P2₁/c), (100)", "r²SCAN+rVV10": 0.363, "r²SCAN": 0.464, "PBEsol": 0.303, "LDA": 0.03, "one-shot HSE06": 0.599, "HSE06": 0.587}, {"member": "polar orthorhombic (Pca2₁), (010)", "note": "The bare film that its change counts from is only metastable, 0.40 J/m² over one that has left the phase, in r²SCAN+rVV10.", "r²SCAN+rVV10": 0.028, "r²SCAN": 0.084, "PBEsol": 0.094, "LDA": -0.045, "one-shot HSE06": 0.246, "HSE06": 0.24}, {"member": "polar orthorhombic (Pca2₁), (100)", "note": "The bare film that its change counts from is only metastable, 0.04 J/m² over one that has left the phase, in r²SCAN+rVV10.", "r²SCAN+rVV10": -0.054, "r²SCAN": 0.073, "PBEsol": -0.081, "LDA": -0.396, "one-shot HSE06": 0.254, "HSE06": 0.246}, {"member": "tetragonal (P4₂/nmc), (001)", "note": "A film that we count as having left this phase is 0.05 J/m² lower in r²SCAN+rVV10. The bare film that its change counts from is only metastable, 0.13 J/m² over one that has left the phase, in r²SCAN+rVV10.", "r²SCAN+rVV10": -0.072, "r²SCAN": 0.062, "PBEsol": -0.097, "LDA": -0.423, "one-shot HSE06": 0.246, "HSE06": 0.238}, {"member": "tetragonal (P4₂/nmc), (110)", "note": "A film that we count as having left this phase is 0.49 J/m² lower in r²SCAN+rVV10. Any faces with which it leaves its phase are passed over, so its faces needn't be those that it has at other thicknesses. The bare film that its change counts from is only metastable, 0.64 J/m² over one that has left the phase, in r²SCAN+rVV10.", "r²SCAN+rVV10": -0.253, "r²SCAN": -0.133, "PBEsol": -0.269, "LDA": -0.583, "one-shot HSE06": 0.026, "HSE06": 0.02}], "agreement": {"margin": 0.03, "all methods": {"on_each_member's_sign": {"agree": 0, "disagree": 5, "too_close_to_tell": 3}, "on_each_pair's_order": {"agree": 18, "disagree": 0, "too_close_to_tell": 10}}, "r²SCAN against r²SCAN+rVV10": {"on_each_member's_sign": {"agree": 3, "disagree": 2, "too_close_to_tell": 3}, "on_each_pair's_order": {"agree": 19, "disagree": 0, "too_close_to_tell": 9}, "mean_difference": 0.104, "mean_absolute_difference_as_percent_of_the_mean_size": 84.1, "mean_absolute_difference_in_changes_between_members_as_percent_of_their_mean_size": 16.9}, "PBEsol against r²SCAN+rVV10": {"on_each_member's_sign": {"agree": 5, "disagree": 0, "too_close_to_tell": 3}, "on_each_pair's_order": {"agree": 25, "disagree": 0, "too_close_to_tell": 3}, "mean_difference": -0.00788, "mean_absolute_difference_as_percent_of_the_mean_size": 33.7, "mean_absolute_difference_in_changes_between_members_as_percent_of_their_mean_size": 26.2}, "LDA against r²SCAN+rVV10": {"on_each_member's_sign": {"agree": 4, "disagree": 0, "too_close_to_tell": 4}, "on_each_pair's_order": {"agree": 25, "disagree": 0, "too_close_to_tell": 3}, "mean_difference": -0.273, "mean_absolute_difference_as_percent_of_the_mean_size": 220.1, "mean_absolute_difference_in_changes_between_members_as_percent_of_their_mean_size": 63.7}, "one-shot HSE06 against r²SCAN+rVV10": {"on_each_member's_sign": {"agree": 1, "disagree": 3, "too_close_to_tell": 4}, "on_each_pair's_order": {"agree": 18, "disagree": 0, "too_close_to_tell": 10}, "mean_difference": 0.269, "mean_absolute_difference_as_percent_of_the_mean_size": 216.5, "mean_absolute_difference_in_changes_between_members_as_percent_of_their_mean_size": 21.9}, "HSE06 against r²SCAN+rVV10": {"on_each_member's_sign": {"agree": 1, "disagree": 3, "too_close_to_tell": 4}, "on_each_pair's_order": {"agree": 18, "disagree": 0, "too_close_to_tell": 10}, "mean_difference": 0.262, "mean_absolute_difference_as_percent_of_the_mean_size": 210.9, "mean_absolute_difference_in_changes_between_members_as_percent_of_their_mean_size": 21.6}}}, {"quantity": "the mean surface stress, in N/m", "methods_and_checks": ["Single points, in VASP unless another code is named, on r²SCAN+rVV10 structures that the learned potential PET-MAD searched, at 0 K with static nuclei. One-shot HSE06 is HSE06's energy and levels on r²SCAN+rVV10's orbitals, without self-consistency. It hasn't been checked against measurements. A search with twice the effort, from another seed, found a lower form, by over 0.02 J/m², in 3 of 34 films with an ending or moved ions that keep their phase. The largest gain was 0.09 J/m², or 8% of their mean surface energy. The records give the forms so found, but a film with no such start may have missed as much."], "members": [{"member": "antipolar orthorhombic (Pbca), (100)", "note": "The bare film that its change counts from is only metastable, 0.36 J/m² over one that has left the phase, in r²SCAN+rVV10.", "r²SCAN+rVV10": 3.91}, {"member": "monoclinic (P2₁/c), (001)", "r²SCAN+rVV10": 3.03}, {"member": "monoclinic (P2₁/c), (010)", "r²SCAN+rVV10": 2.85}, {"member": "monoclinic (P2₁/c), (100)", "r²SCAN+rVV10": -0.4}, {"member": "polar orthorhombic (Pca2₁), (001)", "note": "It has left its phase, as it was cut, and its middle fits the monoclinic (P2₁/c) crystal."}, {"member": "polar orthorhombic (Pca2₁), (010)", "note": "The bare film that its change counts from is only metastable, 0.40 J/m² over one that has left the phase, in r²SCAN+rVV10.", "r²SCAN+rVV10": 3.74}, {"member": "polar orthorhombic (Pca2₁), (100)", "note": "The bare film that its change counts from is only metastable, 0.04 J/m² over one that has left the phase, in r²SCAN+rVV10.", "r²SCAN+rVV10": 0.96}, {"member": "tetragonal (P4₂/nmc), (001)", "note": "A film that we count as having left this phase is 0.05 J/m² lower in r²SCAN+rVV10. The bare film that its change counts from is only metastable, 0.13 J/m² over one that has left the phase, in r²SCAN+rVV10.", "r²SCAN+rVV10": 2.33}, {"member": "tetragonal (P4₂/nmc), (110)", "note": "A film that we count as having left this phase is 0.49 J/m² lower in r²SCAN+rVV10. Any faces with which it leaves its phase are passed over, so its faces needn't be those that it has at other thicknesses. The bare film that its change counts from is only metastable, 0.64 J/m² over one that has left the phase, in r²SCAN+rVV10.", "r²SCAN+rVV10": 4.24}]}, {"quantity": "the vacuum's level beside the polarisation's negative face, over that beside its positive one, in eV", "methods_and_checks": ["Single points, in VASP unless another code is named, on r²SCAN+rVV10 structures that the learned potential PET-MAD searched, at 0 K with static nuclei. One-shot HSE06 is HSE06's energy and levels on r²SCAN+rVV10's orbitals, without self-consistency. It hasn't been checked against measurements. A search with twice the effort, from another seed, found a lower form, by over 0.02 J/m², in 3 of 34 films with an ending or moved ions that keep their phase. The largest gain was 0.09 J/m², or 8% of their mean surface energy. The records give the forms so found, but a film with no such start may have missed as much."], "members": [{"member": "polar orthorhombic (Pca2₁), (001)", "note": "It has left its phase, as it was cut, and its middle fits the monoclinic (P2₁/c) crystal.", "r²SCAN+rVV10": 0.0, "r²SCAN": 0.0, "PBEsol": 0.0, "LDA": 0.0}, {"member": "polar orthorhombic (Pca2₁), (100)", "note": "The bare film that its change counts from is only metastable, 0.04 J/m² over one that has left the phase, in r²SCAN+rVV10.", "r²SCAN+rVV10": 0.18, "r²SCAN": 0.18, "PBEsol": 0.17, "LDA": 0.17}], "agreement": {"margin": 0.05, "all methods": {"on_each_member's_sign": {"agree": 1, "disagree": 0, "too_close_to_tell": 1}, "on_each_pair's_order": {"agree": 1, "disagree": 0}}, "r²SCAN against r²SCAN+rVV10": {"on_each_member's_sign": {"agree": 1, "disagree": 0, "too_close_to_tell": 1}, "on_each_pair's_order": {"agree": 1, "disagree": 0}, "mean_difference": 0.0, "mean_absolute_difference_as_percent_of_the_mean_size": 0.0, "mean_absolute_difference_in_changes_between_members_as_percent_of_their_mean_size": 0.0}, "PBEsol against r²SCAN+rVV10": {"on_each_member's_sign": {"agree": 1, "disagree": 0, "too_close_to_tell": 1}, "on_each_pair's_order": {"agree": 1, "disagree": 0}, "mean_difference": -0.005, "mean_absolute_difference_as_percent_of_the_mean_size": 5.6, "mean_absolute_difference_in_changes_between_members_as_percent_of_their_mean_size": 5.6}, "LDA against r²SCAN+rVV10": {"on_each_member's_sign": {"agree": 1, "disagree": 0, "too_close_to_tell": 1}, "on_each_pair's_order": {"agree": 1, "disagree": 0}, "mean_difference": -0.005, "mean_absolute_difference_as_percent_of_the_mean_size": 5.6, "mean_absolute_difference_in_changes_between_members_as_percent_of_their_mean_size": 5.6}}}, {"quantity": "the polar shift in the film's middle, as a percentage of the crystal's", "methods_and_checks": ["Single points, in VASP unless another code is named, on r²SCAN+rVV10 structures that the learned potential PET-MAD searched, at 0 K with static nuclei. One-shot HSE06 is HSE06's energy and levels on r²SCAN+rVV10's orbitals, without self-consistency. It hasn't been checked against measurements. A search with twice the effort, from another seed, found a lower form, by over 0.02 J/m², in 3 of 34 films with an ending or moved ions that keep their phase. The largest gain was 0.09 J/m², or 8% of their mean surface energy. The records give the forms so found, but a film with no such start may have missed as much."], "members": [{"member": "polar orthorhombic (Pca2₁), (001)", "note": "It has left its phase, as it was cut, and its middle fits the monoclinic (P2₁/c) crystal."}, {"member": "polar orthorhombic (Pca2₁), (010)", "note": "The bare film that its change counts from is only metastable, 0.40 J/m² over one that has left the phase, in r²SCAN+rVV10.", "r²SCAN+rVV10": 93.0}, {"member": "polar orthorhombic (Pca2₁), (100)", "note": "The bare film that its change counts from is only metastable, 0.04 J/m² over one that has left the phase, in r²SCAN+rVV10.", "r²SCAN+rVV10": 85.0}]}]}